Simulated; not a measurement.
{"formula": "Sr2Ga2SiO7", "space_group": "P2_1", "property": "spin–orbit splittings at the band edges", "method": {"name": "r²SCAN with spin–orbit coupling", "program": "dft", "known_error": "In our tests on 11 semiconductors with no atom heavier than tellurium, r²SCAN's split-off energies were typically 5% under the measured ones (in Carrier and Wei, arXiv:cond-mat/0403409), while its gaps are usually too narrow, and its spin splittings have had only one test against measurement (Sakano et al., arXiv:1205.3005)."}, "notes": ["The bands, and so the gap, were made self-consistent with spin–orbit coupling, with no atom moved.", "Coordinates of k are in the reciprocal axes of the conventional cell.", "The remaining notes are on the crystal's structure and ground state.", "The gap in r²SCAN is typically 20 to 30% too narrow, by our tests."], "structure": {"cell": {"a": 5.315, "b": 7.971, "c": 7.98, "beta": 90.33}, "sites": [["Sr", "2a", -0.0002, 0, 0.4043], ["Sr", "2a", 0.0168, 0.3218, 0.0779], ["Ga", "2a", 0.4714, 0.5239, 0.893], ["Ga", "2a", 0.4982, 0.6654, 0.2556], ["Si", "2a", 0.4515, 0.8078, 0.6088], ["O", "2a", 0.194, 0.0238, 0.1134], ["O", "2a", 0.2477, 0.3069, 0.3954], ["O", "2a", 0.2985, 0.3342, 0.8189], ["O", "2a", 0.3015, 0.5823, 0.087], ["O", "2a", 0.3097, 0.7487, 0.433], ["O", "2a", 0.3195, 0.9904, 0.6499], ["O", "2a", 0.3288, 0.6826, 0.7486]], "relaxed_in": "r²SCAN", "starting_structure": "a guess, made by putting other elements into another crystal's structure, and relaxing or resizing it with learned potentials"}, "values": {"r²SCAN_gap_without_the_coupling_eV": 4.18, "r²SCAN_gap_with_the_coupling_eV": 4.18, "valence_top_at": "near k = (0.5, 0, −0.08)", "conduction_bottom_at": "Γ", "valence_spin_splitting_meV": 5, "valence_spin_splitting_coefficient_α_eV_Å": "under 0.05", "conduction_spin_splitting_meV": 0, "conduction_spin_splitting_coefficient_α_eV_Å": "under 0.05"}, "ground_state": {"method": "r²SCAN", "program": "dft", "energy_above_hull_meV_per_atom": 0, "magnetic_order": "none"}, "notes_on_the_results": {"notes": ["Without the coupling, neither edge is a threefold level that lies clear of the other bands, so no split-off energy is given.", "Spins at the valence edge: the band's two branches lie 5.2 meV apart. The edge lies 0.066 Å⁻¹ from the zone-boundary point k = (0.5, 0, 0), where time reversal makes them meet, and 1.6 meV higher than the band there. Near that point they have no splitting that is linear in k, or one with a coefficient under 0.05 eV Å. The fit gives about 0.044, which is too small to be resolved here.", "Spins at the conduction edge: the band's two branches lie within 1 meV of each other. Near Γ they have no splitting that is linear in k, or one with a coefficient under 0.05 eV Å."]}, "run_times": {"this_property": ["r²SCAN+SOC single point with band energies (24 atoms, 24 k-points, with a search for the band edges over many further k-points): 2.0 min on 16 vCPUs (AMD EPYC)."]}}